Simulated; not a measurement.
{"material": "amorphous SiO₂/largely crystalline HfO₂ with an oxide layer of 50% Tc and 50% Y, at 3.6×10¹⁴ cations/cm²", "family": "thinner and thicker dipole layers between amorphous silica and largely crystalline hafnia", "design": {"dopant": "Tc", "codopant": "Y", "share": 50, "cations": 4}, "added_cations_1e14_per_cm2": {"Tc": 1.81, "Y": 1.81}, "method": "Learned potentials made this structure. NEP89 quenched the two films, and PET-MAD relaxed them, and then, with every mass set to 25 u, melted the middle of the stack at 5000 K, held it at 3200 K for 4.5 ps, cooled it to 1400 K in 9 ps and then to 100 K, and relaxed it. r²SCAN at 500 eV (PAW, Γ point, dipole correction) then relaxed it for up to 12 steps, towards 0.12 eV/Å. Atoms tagged 0 stayed where the potentials put them, and those tagged 2 moved as one body. The undoped stacks' and crystalline oxides' values were calculated beforehand in the DFT code, with the same PAW files. A threshold shift is the vacuum step of a blank, which is the same stack with a layer of HfO₂, less this stack's. In trials with Tc alone, at eight cations a cell, no chain of bonds joined the silica to the hafnia in 8 of 11 cells. The shift of such a cell is that of two separate faces with the oxide between them, and not of a bonded gate stack. The blank's layer has as many cations as this one. What HSE06 adds to the blank is taken from a blank with eight. No cell was tested for whether bonds still join the silica to the hafnia.", "check_against_measurements": "At this dose the method failed its check. With La, Al and Y, mean shifts from the blank were 0.165 V off, where predicting no shift gives 0.166, though the three came out in the measured order. From the stack with no layer, which wasn't the check's zero, they were 0.05 V off. The measured values were interpolated or scaled from other doses, and the other elements and quantities are unchecked at this one. No measured shift was compared for Tc. Measured with Y alone, in other stacks: −0.14 V for 0.1 nm of its oxide, and −0.22 V for 0.7 nm (Zheng et al., IEEE Transactions on Electron Devices, 2022).", "limits": "There is no silicon channel, gate metal or fixed charge, and the layer was put at the interface by hand. The potentials have no explicit long-range electrostatics. PET-MAD's energies favour large dipoles more than r²SCAN's do, so it probably exaggerates differences between layers. The slab's free faces can set its gap. The melt's height is fixed by an assumed volume for each oxide, which the added thickness mostly repeats.", "note": "This is one small glass. Its step scatters from glass to glass by 0.6 to 1.2 V, depending on the layer, so only the mean of many is a prediction. A state's shares are as the DFT code divides it among the atoms, and another division would give other shares.", "zero_of_the_shifts": "The blank only adds HfO₂ to HfO₂, which should shift nothing, yet its vacuum step lies 0.21 ± 0.05 V from that of the stack with no layer, for an unknown cause. So the zero of these shifts is unsure by about that much, and those from the blank were mostly more negative than the measured ones.", "threshold_shift_of_all_cells_V": {"mean": -0.266, "standard_error": 0.083, "cells": 114, "mean_from_the_stack_with_no_layer": -0.044}, "r2SCAN": {"vacuum_step_hafnia_less_silica_eV": -0.964, "slab_gap_eV": 1.028, "highest_filled_state_shares": {"O": 0.95, "Si": 0.0, "Hf": 0.05, "Y": 0.0, "Tc": 0.0}, "lowest_empty_state_shares": {"O": 0.46, "Si": 0.0, "Hf": 0.03, "Y": 0.0, "Tc": 0.51}, "threshold_shift_V": -0.225, "largest_force_left_eV_per_angstrom": 0.218, "dopants": {"Tc": {"effective_coordination_number": 3.95, "oxygen_bond_angstrom": 1.719, "share_of_its_oxygens_on_Si": 0.0, "share_of_its_oxygens_on_Hf": 0.5}, "Y": {"effective_coordination_number": 5.71, "oxygen_bond_angstrom": 2.298, "share_of_its_oxygens_on_Si": 0.46, "share_of_its_oxygens_on_Hf": 0.46}}, "Si_O_Si_bridges": 44, "oxygens_on_one_Si": 8, "O_O_bonds": 0}, "structure_from_the_learned_potentials": {"cell_angstrom": [10.5, 10.5, 29.0], "elements": "O O Si O O O O O O O Si O O O Si Si O O Si Si O O Si Si O O Si O Si Si O Si Si Si Si Si O Si Si O Si O Si O O O O O Si O O O O O O Si O O O O O O O Si O O Si O O O O O O Hf Hf Hf O O O Hf O O O O O Hf O O O Hf Hf Hf O O O Hf O O O O O Hf O O O O O O O Hf O O O O Hf O Hf O O Hf Hf O O O Hf O O O O O Hf O Hf Hf Hf Hf O Hf O O O Hf O Hf Y O O O Tc Tc O O O O O O Y O", "tags": "10100010110100101111011010000011100011111111101011110000100000100001011122112221211122111112122221211212212122121111121221112222222111121112222111111111111111", "positions_angstrom": [[8.544, 8.622, 10.224], [10.096, 2.97, 6.246], [0.799, 9.963, 11.439], [10.276, 7.886, 8.369], [8.275, 9.634, 7.725], [0.673, 5.413, 7.487], [8.109, 4.649, 10.622], [6.567, 9.819, 5.581], [1.313, 6.428, 9.941], [10.352, 2.933, 13.68], [7.968, 6.648, 6.595], [6.038, 6.622, 13.282], [10.433, 0.871, 7.79], [6.603, 4.826, 8.587], [5.494, 6.564, 11.793], [10.237, 1.318, 6.235], [3.872, 1.681, 13.691], [6.7, 0.03, 14.646], [7.228, 0.388, 13.172], [1.674, 5.08, 10.776], [8.426, 7.992, 5.739], [1.926, 1.755, 9.431], [4.557, 1.23, 12.32], [3.906, 7.888, 8.145], [4.185, 7.514, 11.809], [9.047, 0.356, 5.611], [1.273, 0.52, 8.621], [5.052, 3.951, 6.765], [8.095, 9.594, 6.113], [8.754, 8.41, 8.677], [5.442, 4.968, 11.223], [3.672, 8.908, 11.155], [3.171, 2.69, 9.866], [2.573, 0.771, 6.081], [4.541, 2.48, 7.216], [5.128, 10.182, 6.246], [2.169, 9.149, 11.691], [9.886, 1.85, 12.549], [8.625, 8.531, 11.851], [8.562, 7.174, 12.701], [6.71, 5.288, 10.15], [4.42, 10.247, 11.658], [10.423, 4.023, 14.896], [3.796, 2.349, 11.329], [2.387, 5.094, 12.192], [2.347, 10.496, 7.517], [4.556, 7.348, 20.046], [4.578, 6.407, 7.996], [9.424, 3.761, 10.281], [0.224, 4.392, 10.958], [6.55, 6.892, 10.551], [9.278, 2.377, 11.119], [7.896, 7.128, 8.164], [5.435, 1.147, 6.928], [3.135, 2.264, 6.42], [9.962, 4.317, 7.208], [7.422, 9.506, 12.339], [4.354, 2.448, 8.822], [2.32, 7.533, 7.906], [6.473, 6.124, 6.238], [8.878, 5.3, 6.485], [1.109, 0.936, 5.4], [3.934, 8.672, 9.57], [0.96, 6.769, 8.381], [9.624, 3.639, 8.655], [4.681, 8.892, 7.131], [5.628, 5.337, 7.388], [2.625, 4.193, 9.778], [3.78, 10.468, 5.322], [10.111, 9.137, 12.109], [8.694, 1.062, 13.273], [0.747, 10.058, 9.808], [5.77, 5.642, 21.668], [7.025, 2.14, 23.249], [7.725, 6.22, 14.283], [8.512, 0.233, 18.475], [8.493, 5.645, 21.854], [5.77, 2.141, 21.667], [5.733, 0.392, 23.624], [1.991, 3.665, 16.895], [5.731, 7.397, 23.623], [7.001, 0.473, 19.718], [2.012, 5.142, 18.261], [10.365, 3.608, 16.522], [0.478, 3.893, 23.615], [9.609, 7.393, 22.142], [0.695, 0.936, 12.16], [7.29, 5.257, 17.712], [6.634, 4.619, 14.99], [3.424, 7.008, 18.367], [8.267, 7.35, 17.785], [7.027, 9.139, 23.249], [9.837, 0.198, 19.97], [3.245, 2.144, 21.863], [5.773, 9.138, 21.666], [9.607, 3.893, 22.141], [0.479, 0.392, 23.616], [8.69, 1.984, 17.744], [8.495, 9.142, 21.855], [4.728, 3.921, 20.071], [9.646, 8.971, 17.964], [4.357, 7.396, 22.153], [4.567, 8.567, 17.824], [8.174, 7.391, 23.672], [2.919, 3.893, 23.675], [4.808, 5.608, 17.936], [5.731, 3.895, 23.624], [9.718, 5.914, 17.956], [8.172, 3.893, 23.668], [1.77, 9.142, 23.249], [9.977, 4.048, 19.824], [0.477, 7.393, 23.616], [3.934, 8.705, 14.678], [1.791, 1.5, 16.686], [6.1, 5.424, 19.582], [4.506, 0.389, 19.767], [8.792, 3.897, 18.213], [0.521, 5.637, 21.659], [7.078, 9.363, 17.772], [1.771, 5.641, 23.248], [7.026, 5.643, 23.249], [9.804, 7.406, 20.061], [7.027, 7.336, 19.365], [7.279, 3.726, 19.707], [9.608, 0.394, 22.143], [3.242, 9.145, 21.863], [2.918, 0.394, 23.678], [3.243, 5.644, 21.862], [0.518, 2.141, 21.661], [8.174, 0.392, 23.671], [4.359, 0.394, 22.154], [2.403, 7.277, 16.505], [5.614, 4.258, 16.578], [0.446, 9.034, 19.564], [5.739, 9.149, 19.437], [4.359, 3.895, 22.152], [1.515, 7.5, 13.863], [5.756, 2.196, 19.544], [1.796, 7.472, 19.451], [0.52, 9.138, 21.661], [8.491, 2.142, 21.855], [1.772, 2.142, 23.247], [2.917, 7.393, 23.676], [0.501, 5.777, 19.516], [5.84, 9.193, 15.921], [6.183, 1.396, 12.409], [3.762, 3.732, 15.982], [2.024, 10.108, 18.638], [2.97, 0.862, 17.844], [2.869, 7.349, 14.811], [3.788, 5.948, 14.464], [9.424, 5.224, 14.645], [4.29, 0.458, 16.86], [1.548, 4.328, 14.963], [7.476, 7.46, 15.896], [5.94, 2.641, 17.615], [3.274, 3.777, 13.604], [3.124, 2.469, 18.534]]}, "structure_after_r2SCAN": {"cell_angstrom": [10.5, 10.5, 29.0], "elements": "O O Si O O O O O O O Si O O O Si Si O O Si Si O O Si Si O O Si O Si Si O Si Si Si Si Si O Si Si O Si O Si O O O O O Si O O O O O O Si O O O O O O O Si O O Si O O O O O O Hf Hf Hf O O O Hf O O O O O Hf O O O Hf Hf Hf O O O Hf O O O O O Hf O O O O O O O Hf O O O O Hf O Hf O O Hf Hf O O O Hf O O O O O Hf O Hf Hf Hf Hf O Hf O O O Hf O Hf Y O O O Tc Tc O O O O O O Y O", "tags": "10100010110100101111011010000011100011111111101011110000100000100001011122112221211122111112122221211212212122121111121221112222222111121112222111111111111111", "positions_angstrom": [[8.503, 8.713, 10.196], [10.096, 2.97, 6.246], [0.887, 9.788, 11.349], [10.276, 7.886, 8.369], [8.275, 9.634, 7.725], [0.673, 5.413, 7.487], [8.053, 4.452, 10.664], [6.567, 9.819, 5.581], [1.303, 6.409, 9.931], [10.558, 2.773, 13.429], [7.968, 6.648, 6.595], [6.299, 6.848, 13.361], [10.433, 0.871, 7.79], [6.603, 4.826, 8.587], [5.676, 6.626, 11.897], [10.237, 1.318, 6.235], [4.102, 1.68, 13.621], [6.84, -0.087, 14.609], [7.368, 0.238, 13.138], [1.65, 5.062, 10.767], [8.426, 7.992, 5.739], [1.939, 1.698, 9.496], [4.704, 1.161, 12.254], [3.906, 7.888, 8.145], [4.338, 7.517, 11.865], [9.047, 0.356, 5.611], [1.273, 0.52, 8.621], [5.052, 3.951, 6.765], [8.095, 9.594, 6.113], [8.754, 8.41, 8.677], [5.534, 4.981, 11.442], [3.759, 8.843, 11.139], [3.179, 2.658, 9.869], [2.573, 0.771, 6.081], [4.541, 2.48, 7.216], [5.128, 10.182, 6.246], [2.245, 8.985, 11.628], [10.018, 1.674, 12.392], [8.739, 8.37, 11.762], [8.762, 6.852, 12.292], [6.714, 5.209, 10.184], [4.452, 10.214, 11.587], [10.846, 3.804, 14.622], [3.937, 2.342, 11.286], [2.438, 5.133, 12.131], [2.347, 10.496, 7.517], [5.022, 6.91, 19.518], [4.578, 6.407, 7.996], [9.441, 3.685, 10.269], [0.178, 4.408, 10.976], [6.617, 6.822, 10.543], [9.411, 2.227, 10.978], [7.896, 7.128, 8.164], [5.435, 1.147, 6.928], [3.135, 2.264, 6.42], [9.962, 4.317, 7.208], [7.572, 9.244, 12.482], [4.354, 2.448, 8.822], [2.32, 7.533, 7.906], [6.473, 6.124, 6.238], [8.878, 5.3, 6.485], [1.109, 0.936, 5.4], [4.014, 8.611, 9.575], [0.96, 6.769, 8.381], [9.624, 3.639, 8.655], [4.681, 8.892, 7.131], [5.628, 5.337, 7.388], [2.583, 4.138, 9.778], [3.78, 10.468, 5.322], [10.215, 8.953, 12.036], [8.831, 0.915, 13.152], [0.807, 9.948, 9.735], [6.244, 5.17, 21.136], [7.499, 1.668, 22.718], [8.121, 5.83, 13.893], [8.976, -0.248, 17.917], [8.967, 5.172, 21.323], [6.245, 1.669, 21.136], [6.207, -0.08, 23.092], [2.484, 3.239, 16.452], [6.205, 6.925, 23.092], [7.475, -0.008, 19.174], [2.532, 4.714, 17.777], [10.848, 3.198, 16.17], [0.952, 3.421, 23.084], [10.083, 6.921, 21.611], [0.809, 0.747, 12.055], [7.77, 4.758, 17.172], [6.921, 4.291, 14.351], [3.892, 6.54, 17.896], [8.798, 6.901, 17.343], [7.501, 8.667, 22.718], [10.293, -0.29, 19.426], [3.719, 1.671, 21.332], [6.247, 8.666, 21.134], [10.082, 3.421, 21.61], [0.953, -0.08, 23.085], [9.149, 1.519, 17.23], [8.969, 8.67, 21.324], [5.21, 3.449, 19.54], [10.154, 8.512, 17.421], [4.831, 6.923, 21.622], [5.083, 8.029, 17.236], [8.648, 6.919, 23.141], [3.394, 3.421, 23.144], [5.303, 5.17, 17.449], [6.206, 3.423, 23.093], [10.199, 5.43, 17.483], [8.646, 3.421, 23.136], [2.244, 8.67, 22.718], [10.483, 3.569, 19.328], [0.952, 6.92, 23.085], [3.997, 8.695, 14.468], [2.265, 1.043, 16.199], [6.582, 4.947, 19.076], [4.964, -0.068, 19.213], [9.278, 3.419, 17.748], [0.995, 5.165, 21.128], [7.55, 8.861, 17.246], [2.245, 5.168, 22.716], [7.5, 5.171, 22.717], [10.253, 6.947, 19.514], [7.504, 6.857, 18.872], [7.762, 3.256, 19.212], [10.082, -0.078, 21.612], [3.717, 8.673, 21.332], [3.393, -0.079, 23.147], [3.718, 5.172, 21.33], [0.992, 1.669, 21.13], [8.648, -0.081, 23.139], [4.833, -0.078, 21.623], [2.539, 7.196, 16.321], [6.106, 3.844, 16.079], [0.924, 8.56, 19.046], [6.222, 8.677, 18.875], [4.833, 3.423, 21.621], [1.601, 7.391, 13.726], [6.262, 1.726, 19.024], [2.28, 6.994, 19.037], [0.994, 8.666, 21.13], [8.965, 1.67, 21.324], [2.246, 1.67, 22.716], [3.391, 6.921, 23.145], [0.99, 5.319, 19.023], [6.284, 8.533, 15.311], [6.347, 1.197, 12.284], [4.204, 3.52, 15.564], [2.537, 9.637, 18.175], [3.401, 0.44, 17.385], [2.99, 7.302, 14.633], [4.001, 5.944, 14.327], [9.859, 5.041, 14.477], [4.734, -0.029, 16.488], [1.962, 4.069, 14.628], [8.011, 7.02, 15.468], [6.363, 2.217, 17.1], [3.772, 3.847, 13.24], [3.584, 2.019, 18.101]]}, "run_times": ["melt and quench of 2 cells with the learned potential PET-MAD, 64 runs (158 atoms): 2,080 to 5,128 s each on 4 vCPUs (AMD EPYC, Intel Xeon).", "r²SCAN relaxation, 128 runs (158 atoms): 125 to 677 s each on 16 vCPUs (AMD EPYC, Intel Xeon).", "HSE06 single point, 3 runs (158 atoms): 720 to 1,061 s each on 16 vCPUs (AMD EPYC)."]}